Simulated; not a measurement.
{"formula": "LaMg2PtSn", "space_group": "I4mm", "property": "electric field gradients and quadrupole couplings", "method": {"name": "r²SCAN", "program": "dft", "known_error": "These runs use's own PAW data, which differ from the ground state's."}, "notes": ["The gradients are for atoms at rest. Vzz is the tensor's principal value of largest size. A coupling is the size of eQVzz/h, for the isotope's tabulated quadrupole moment Q (Stone, IAEA, INDC(NDS)-0833, 2021).", "Spin–orbit coupling is left out, which can move the gradients at and beside Pt and Sn. In our tests it moved some heavy elements' by next to nothing, and Bi's in Bi₂Se₃ by over half.", "We haven't compared a gradient at Pt with measurement, so the known error doesn't cover it."], "caution": "Some of these results are doubtful; see the notes after them.", "structure": {"cell": {"a": 4.412, "c": 12.284}, "sites": [["La", "2a", 0, 0, 0], ["Mg", "4b", 0, 0.5, 0.2388], ["Pt", "2a", 0, 0, 0.6139], ["Sn", "2a", 0, 0, 0.3955]], "relaxed_in": "r²SCAN", "starting_structure": "a calculated one from the Open Quantum Materials Database"}, "values": {"sites": {"La": {"Vzz_1e21_V_per_m2": 12.3, "asymmetry": 0.0, "isotope": "139La", "quadrupole_coupling_size_MHz": 61.4, "highest_NQR_line_MHz": 13.2}, "Mg": {"Vzz_1e21_V_per_m2": 0.93, "asymmetry": 0.61, "isotope": "25Mg", "quadrupole_coupling_size_MHz": 4.48, "highest_NQR_line_MHz": 1.26}, "Pt": {"Vzz_1e21_V_per_m2": -15.1, "asymmetry": 0.0, "Vzz_axis": "along c (towards a neighbouring Sn)"}, "Sn": {"Vzz_1e21_V_per_m2": 8.43, "asymmetry": 0.0}}}, "ground_state": {"method": "r²SCAN", "program": "dft", "energy_above_hull_meV_per_atom": 36, "magnetic_order": "none"}, "notes_on_the_results": {"notes": ["By Löwdin's projections in the DFT code, Pt's d orbitals hold 9.32 electrons, and dxy + dx²−y² − (dxz + dyz)/2 − dz² is +0.02, with z along the axis of Vzz. These counts move charge from anions to cations, so they compare only between sites with like neighbours, and to about 0.03 electron. A positive imbalance makes Vzz more positive, but uneven p orbitals, which aren't counted, often outweigh it.", "The gradient at Pt is what is left of large parts that cancel.", "At La, Mg and Sn, a coarser mesh of k-points may change the gradient by up to a quarter, or by 0.04 × 10²¹ V/m² where it is small."]}, "run_times": {"this_property": ["r²SCAN single point with electric field gradients (5 atoms, 4,000 k-points): 64 s on 4 vCPUs (Intel Xeon).", "r²SCAN single point with electric field gradients on a coarser k-mesh as a check (5 atoms, 1,600 k-points): 24 s on 4 vCPUs (Intel Xeon).", "r²SCAN single point (5 atoms, 800 k-points): 18 s on 4 vCPUs (AMD EPYC).", "Together these used 7.1 vCPU-minutes."]}}